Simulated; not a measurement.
{"formula": "Zr2Zn3Ga3", "space_group": "Pmmm", "property": "orbital make-up of the electronic states", "method": {"name": "r²SCAN, with Löwdin's projections of the states", "program": "our DFT code", "known_error": "In our tests on 61 crystals, our DFT code and VASP agreed within 0.05 eV on a centre and 1 point on a share nine times in ten, but another choice of orbitals often changes a share by 10 to 60% of itself, and typically moves a centre by 0.1 eV, or by 0.3 for an early metal's d and 0.7 for a metal's p."}, "notes": ["Our DFT code projects the states on free atoms' orbitals, made orthogonal by Löwdin's method, and our own script averages over energy, so counts and shares are approximate.", "A shell's centre is the mean energy of the middle 80% of its filled states, over all its element's atoms, and its marks are the means around their 10% and 90% points. Its count includes its share of the bonds, so a formally empty shell has one too.", "In our tests against measurement (in arXiv:1505.05245 and arXiv:2007.11150), r²SCAN put the d states of Zn and Cd 1.6 to 3.2 eV too high.", "Energies are from the Fermi level, and states are counted down to −17 eV. A shell may have gaps between its marks, so its centre is a mean and needn't be a level. Weight in a distant band can pull a mark far out, and the centre too.", "Densities of states are of both spins, and are converged to about 5%, except beside narrow peaks and in dips. Those at the Fermi level are averaged over about 0.1 eV, so beside a steep edge they take in its tail.", "The rest of the states lies in shells that aren't named, such as most elements' outer s, or in no orbital, as between the atoms. Most metals' empty p shells aren't projected on, so their neighbours' counts and shares take in part of that weight."], "values": {"filled_shells": {"Zr 4d": {"electrons_per_atom": 3.7, "centre_eV": -2.22, "lower_mark_eV": -6.2, "upper_mark_eV": -0.5}, "Zn 3d": {"electrons_per_atom": 9.9, "centre_eV": -7.53, "lower_mark_eV": -7.8, "upper_mark_eV": -7.2}, "Ga 4s": {"electrons_per_atom": 1.2, "centre_eV": -6.76, "lower_mark_eV": -9.4, "upper_mark_eV": -3.3}, "Ga 4p": {"electrons_per_atom": 2.5, "centre_eV": -3.42, "lower_mark_eV": -7.7, "upper_mark_eV": -1.1}}, "states_at_the_fermi_level_per_eV_per_atom": 0.25, "mean_states_per_eV_per_atom_in_ranges_from_the_fermi_level": {"−1.5 to 0 eV": 0.41, "−0.3 to 0 eV": 0.26, "0 to 0.3 eV": 0.25, "0 to 1.5 eV": 0.27}, "shares_at_the_fermi_level_percent": {"Zr 4d": 62, "Ga 4p": 22, "Ga 4s": 2, "Zn 3d": 2, "the rest": 14}, "states_at_the_fermi_level_per_eV_per_atom_of_its_element": {"Zr 4d": 0.62, "Zn 3d": 0.01, "Ga 4s": 0.01, "Ga 4p": 0.14}}, "structure": {"cell": {"a": 4.031, "b": 4.079, "c": 7.995}, "sites": [["Zr", "2q", 0, 0, 0.2536], ["Zn", "1e", 0, 0.5, 0], ["Zn", "2t", 0.5, 0.5, 0.2412], ["Ga", "1b", 0.5, 0, 0], ["Ga", "1d", 0.5, 0, 0.5], ["Ga", "1g", 0, 0.5, 0.5]], "relaxed_in": "r²SCAN", "starting_structure": "a calculated one from the Alexandria database"}, "ground_state": {"method": "r²SCAN", "program": "our DFT code", "energy_above_hull_meV_per_atom": 0, "magnetic_order": "none"}, "notes_on_the_results": {"notes": ["Within 1.5 eV of the Fermi level the density of states, per eV and atom and averaged over about 0.1 eV, is highest (0.74) at the lower end of that range. Within 1.5 eV of the Fermi level it is lowest (0.20) at +0.80 eV."]}, "run_times": {"this_property": ["Our DFT code, r²SCAN single point with density of states (8 atoms, 405 k-points, 2,304-point k-mesh for the density of states): 24 s on 16 vCPUs (AMD EPYC)."]}}